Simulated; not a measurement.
{"formula": "HfWMn2", "space_group": "P4/mmm", "property": "optical response and colour of a metal", "method": {"name": "r²SCAN", "program": "dft", "known_error": "In our tests on 21 metals, its reflectance near 633 nm missed the measured one by 4 percentage points in the median, but by 19 to 28 in copper, TiN and AuAl₂, and in an earlier test by 38 in VN."}, "notes": ["The spectrum is that of independent particles, without local fields or spin–orbit coupling. The free electrons' damping isn't calculated, but taken as 0.1 eV. The transitions between bands are smeared by 0.1 eV, and their lifetimes, which would smooth peaks and dips, are left out.", "A reflectance is a flat surface's at normal incidence, and the colour is that of its mirror reflection in daylight. They and ε are means over polarisations. The film is free-standing and has that mean ε, and the sunlight is AM1.5G. The sphere is far smaller than the wavelength, and a value for a range is a mean over photon energy.", "The lowest plasmon is taken as the first energy at which ε₁ rises through zero with an ε₂ under 2, or under 5 if that zero is sharp. The strongest peak of energy loss can lie far higher. Over 8 eV ε₁ often grazes zero, so the plasmon can be many eV wide, and another zero could have counted. Its energy hasn't been tested against measurement."], "values": {"unscreened_plasma_energy_of_free_electrons_eV": 4.27, "least_unscreened_plasma_energy_over_polarisations_eV": 4.2, "polarisation_of_plasmon_and_onset": "none, as they are those of the mean ε", "lowest_plasmon_eV": 21.21, "interband_onset_eV": null, "reflectance_percent": {"450 nm": 61, "550 nm": 59, "633 nm": 59, "650 nm": 59}, "permittivity_at_633_nm": {"ε1": 16, "ε2": 37}, "interband_ε2": {"0.5 eV": 2.8, "0.75 eV": 4.4, "1 eV": 12, "1.25 eV": 24, "1.5 eV": 34, "2 eV": 36, "3 eV": 29, "5 eV": 14}, "colour_CIELAB": {"L*": 81, "a*": 0, "b*": -2, "C*": 2}, "sunlight_absorbed_by_an_opaque_piece_percent": 43, "daylight_through_a_10_nm_film_percent": 11, "width_of_hyperbolic_range_eV": 0.0, "absorption_of_a_small_sphere_in_water_um2_per_um3": {"400 to 700 nm": 7.0, "700 to 1350 nm": 2.1}, "mean_interband_ε2_from_800_to_2500_nm": 16}, "structure": {"cell": {"a": 3.04, "c": 6.173}, "sites": [["Hf", "1a", 0, 0, 0], ["W", "1b", 0, 0, 0.5], ["Mn", "2h", 0.5, 0.5, 0.2681]], "relaxed_in": "r²SCAN", "starting_structure": "a calculated one from the Alexandria database"}, "ground_state": {"method": "r²SCAN", "program": "dft", "energy_above_hull_meV_per_atom": 198, "magnetic_order": "none"}, "notes_on_the_results": {"notes": ["The free electrons' plasma energy is 4.27 eV (4.3 across c and 4.2 along c). The mean ε₁ first rises through zero at 0.70 eV, but with an ε₂ of 9.2 that is too damped to count as a plasmon. The lowest zero that is sharp, or has little loss, is the plasmon at 21.21 eV.", "Up to 8 eV, the mean ε₂ of the transitions between bands has a local peak of 37 at 1.9 eV. It is already over 1 at 0.3 eV, the lowest energy that is looked at, so no onset is given. A clear window, in which it stays under 1 just above the plasmon, is looked for only where the plasmon lies under 5 eV.", "At 633 nm, depending on the polarisation, it reflects 58% across c and 61% along c, a contrast of 2 points by the unrounded values.", "Between 0.5 and 5 eV, a small sphere of it in water absorbs with its most prominent peak at 0.68 eV, where its cross-section for each volume is 7.7 μm² per μm³ and ε is −3.0 + 7.7i for the polarisation that absorbs most. By 5 eV that cross-section has risen further, to 38. The sphere's plasmon needs ε₁ near −3.5 and a small ε₂.", "From 2.53 eV to 2.81 eV, ε₁ is negative for one polarisation and positive for another, and that is the widest of several such stretches. But to count as hyperbolic it has to be larger in size than ε₂ in both, and no such range is 0.05 eV wide. Within that stretch it comes nearest at 2.64 eV, where ε is 7.5 + 37i across c and −2.2 + 32i along c.", "The remaining notes are on the crystal's structure and ground state.", "Spin–orbit coupling takes the ground state's density of states at the Fermi level from 0.25 to 0.20 per eV per atom."]}, "run_times": {"this_property": ["r²SCAN single point with independent-particle optics (4 atoms, 980 k-points, 245-point k-mesh for the optics, 75 bands, k·p interpolation between the k-points): 47 s on 4 vCPUs (Intel Xeon)."]}}